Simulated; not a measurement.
{"formula": "NbOCl3", "space_group": "P-42_1m", "property": "Seebeck coefficient against doping and temperature", "of": {"carriers": "holes"}, "method": {"name": "Boltzmann equation at a constant relaxation time, on r²SCAN's bands with spin–orbit coupling and without rVV10", "program": "The DFT code and BoltzTraP2 26.3.1", "known_error": "In our only tests with gaps over 1 eV in r²SCAN, on three oxides and TiCoSb, whose gaps reach 2.2 eV, it fell short of all 14 measured coefficients, typically by a third. Our checks add no k-points between the lines that a note describes, so a value can occasionally be off by several times what they show, above all where many bands cross near an edge, as in a supercell."}, "notes": ["Each mass is that of one parabolic band with as many holes and the same conductivity or Seebeck coefficient.", "The values without an axis are for grains of all orientations side by side.", "While one sign of carrier conducts, the coefficient depends on how the relaxation time changes with energy, and not on its length. The second set of values has scattering in proportion to the density of states, which in doped crystals missed measurements by more, nearly always falling short, and sometimes had the wrong sign.", "Doping only moves the Fermi level in the static crystal's bands, which is crude at 10²¹ per cm³. Phonon drag and polarons are left out, and whether the crystal can be so doped or so heated isn't calculated.", "The remaining notes are on the crystal's structure and ground state.", "The gap of a halide in r²SCAN+rVV10 is typically 25 to 35% too narrow, by our tests."], "caution": "Some of these results are doubtful; see the notes after them.", "values": {"net_doping_per_cm3": [1e+18, 1e+19, 1e+20, 1e+21], "seebeck_coefficient_microvolt_per_K": {"300 K": [798, 600, 401, 200], "600 K": [855, 657, 458, 261], "900 K": [893, 695, 497, 299]}, "seebeck_coefficient_with_scattering_by_density_of_states_microvolt_per_K": {"300 K": [808, 610, 411, 209], "600 K": [844, 645, 446, 246], "900 K": [878, 680, 481, 283]}, "seebeck_coefficient_by_axis_microvolt_per_K": {"a": {"300 K": [789, 590, 392, 190], "600 K": [853, 655, 457, 260], "900 K": [898, 700, 502, 305]}, "c": {"300 K": [811, 613, 414, 214], "600 K": [858, 660, 461, 262], "900 K": [887, 688, 490, 291]}}, "conductivity_over_relaxation_time_1e18_per_ohm_m_s": {"300 K": [0.0033, 0.033, 0.33, 3.2], "600 K": [0.0026, 0.026, 0.26, 2.5], "900 K": [0.0022, 0.022, 0.22, 2.1]}, "conductivity_over_relaxation_time_by_axis_1e18_per_ohm_m_s": {"a": {"300 K": [0.003, 0.03, 0.29, 2.8], "600 K": [0.0022, 0.022, 0.22, 2.1], "900 K": [0.0018, 0.018, 0.18, 1.8]}, "c": {"300 K": [0.0041, 0.041, 0.41, 4.0], "600 K": [0.0034, 0.034, 0.34, 3.3], "900 K": [0.0028, 0.028, 0.28, 2.8]}}, "fermi_level_below_the_valence_band_top_eV": {"300 K": [-0.19, -0.13, -0.07, -0.01], "600 K": [-0.43, -0.31, -0.19, -0.06], "900 K": [-0.67, -0.5, -0.32, -0.13]}, "conductivity_mass_in_electron_masses": {"300 K": [8.5, 8.5, 8.5, 8.9], "600 K": [11, 11, 11, 11], "900 K": [13, 13, 13, 13]}, "seebeck_mass_in_electron_masses": {"300 K": [11, 11, 10, 9.6], "600 K": [8.2, 8.2, 8.2, 8.0], "900 K": [7.4, 7.4, 7.4, 7.3]}, "highest_power_factor_over_relaxation_time_1e10_W_per_m_K2_s": {"300 K": 13, "600 K": 17, "900 K": 19}, "doping_at_that_power_factor_per_cm3": {"300 K": 1e+21, "600 K": 1e+21, "900 K": 1e+21}, "seebeck_coefficient_at_that_power_factor_microvolt_per_K": {"300 K": 200, "600 K": 261, "900 K": 299}, "gap_of_these_bands_eV": 3.15}, "structure": {"cell": {"a": 10.84, "c": 3.879}, "sites": [["Nb", "4e", 0.1276, 0.6276, 0.2025], ["O", "4e", 0.1154, 0.6154, 0.746], ["Cl", "4e", 0.3939, 0.8939, 0.7393], ["Cl", "8f", 0.107, 0.8363, 0.2532]], "relaxed_in": "r²SCAN+rVV10", "starting_structure": "a measured one from the Crystallography Open Database"}, "ground_state": {"method": "r²SCAN+rVV10", "program": "dft", "energy_above_hull_meV_per_atom": 0, "magnetic_order": "none"}, "notes_on_the_results": {"notes": ["The holes are so heavy that they may hop rather than move in bands, which the calculation assumes.", "The bands have a gap of 3.15 eV, against a gap of 3.17 eV without spin–orbit coupling.", "Within 0.3 eV of their top, the valence bands have maxima at R (one valley), at a point near k = (0.5, 0.5, 0.25) (2 valleys), at a point near k = (0.39, 0, 0.43) (2 valleys, in one spin–orbit branch, 0.07 eV lower), at R (2 valleys, 0.08 eV lower) and further off at other points. Here k is in the reciprocal axes of the conventional cell. Valleys with a barrier of under 15 meV between them count as one. Where the coupling parts the spins, a valley that is named for a point may lie beside it. Where two bands cross, the interpolation can make the crossing look like a valley.", "The sums count the calculated bands' states within 1.2 eV of the band edges, with BoltzTraP2's limit on the Fermi function's argument (fd._FD_XMAX) set to 60. For the second set, our script finds the mean squared velocity at each energy in bins of 0.005 meV, on up to eight randomly shifted k-meshes.", "BoltzTraP2 interpolated the bands from 268 k-points that symmetry leaves distinct, and misses further points near the edges by about 1 meV. The crystal's lattice planes lie up to 10.8 Å apart, so each k-point near a band edge was put on a line of 16 across the zone, at right angles to those planes. As a check, the sums were repeated with lines of half as many, with other random shifts. That changes the given tables of Seebeck coefficients and conductivities by 2% or less, with a coefficient's size taken as at least 86 μV/K and at most 500.", "The highest power factor is sought among the dopings of 10¹⁷ to 10²¹ per cm³ that give the coefficient the carriers' own sign, and leave the Fermi level within 0.5 eV of the gap. At 300, 600 and 900 K it is still rising at one of those limits."]}, "run_times": {"this_property": ["r²SCAN single point, 2 runs (20 atoms): 19 s (24 k-points) and 24 s (80 k-points) on 4 vCPUs (AMD EPYC).", "r²SCAN single point with band energies, 3 runs (20 atoms, 24 k-points): from 12 s (bands at 35 k-points) to 12 s (bands at 26 k-points) on 16 vCPUs (AMD EPYC), summing to 36 s.", "r²SCAN single point with band energies (20 atoms, 24 k-points, bands at 15 k-points): 22 s on 4 vCPUs (AMD EPYC).", "r²SCAN+SOC single point with band energies, 2 runs (20 atoms, 24 k-points): 29 s (bands at 18 k-points) and 88 s (bands at 70 k-points) on 16 vCPUs (AMD EPYC).", "r²SCAN+SOC single point with band energies, 2 runs (20 atoms, 24 k-points, bands at 113 k-points): 3.9 to 7.1 min each on 16 vCPUs (Intel Xeon).", "BoltzTraP2, band interpolation and Boltzmann transport, 2 runs (20 atoms, 68 bands): 30 s (128 irreducible k-points) and 35 s (268 irreducible k-points) on 4 vCPUs (AMD EPYC).", "BoltzTraP2, band interpolation and search for valleys (20 atoms, 68 bands, 48 irreducible k-points): 2 s on 4 vCPUs (Intel Xeon).", "Together these used 3.8 vCPU-hours."]}}